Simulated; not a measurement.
{"formula": "Sn5As4Se", "space_group": "C2/m", "property": "optical response and colour of a metal", "method": {"name": "r²SCAN", "program": "dft", "known_error": "In our tests on 21 metals, its reflectance near 633 nm missed the measured one by 4 percentage points in the median, but by 19 to 28 in copper, TiN and AuAl₂, and in an earlier test by 38 in VN."}, "notes": ["The spectrum is that of independent particles, without local fields or spin–orbit coupling. The free electrons' damping isn't calculated, but taken as 0.1 eV. The transitions between bands are smeared by 0.1 eV, and their lifetimes, which would smooth peaks and dips, are left out.", "A reflectance is a flat surface's at normal incidence, and the colour is that of its mirror reflection in daylight. They and ε are means over polarisations. The film is free-standing and has that mean ε, and the sunlight is AM1.5G. The sphere is far smaller than the wavelength, and a value for a range is a mean over photon energy.", "The lowest plasmon is taken as the first energy at which ε₁ rises through zero with an ε₂ under 2, or under 5 if that zero is sharp. The strongest peak of energy loss can lie far higher. Over 8 eV ε₁ often grazes zero, so the plasmon can be many eV wide, and another zero could have counted. Its energy hasn't been tested against measurement."], "structure": {"cell": {"a": 13.6, "b": 4.099, "c": 10.017, "beta": 119.51}, "sites": [["Sn", "2a", 0, 0, 0], ["Sn", "4i", 0.2029, 0, 0.8085], ["Sn", "4i", 0.3938, 0, 0.6034], ["As", "4i", 0.2035, 0, 0.2987], ["As", "4i", 0.403, 0, 0.1044], ["Se", "2c", 0, 0, 0.5]], "relaxed_in": "r²SCAN", "starting_structure": "a calculated one from the Alexandria database"}, "values": {"unscreened_plasma_energy_of_free_electrons_eV": 7.28, "least_unscreened_plasma_energy_over_polarisations_eV": 7.14, "polarisation_of_plasmon_and_onset": "none, as they are those of the mean ε", "lowest_plasmon_eV": 15.95, "interband_onset_eV": null, "reflectance_percent": {"450 nm": 71, "550 nm": 72, "633 nm": 67, "650 nm": 65}, "permittivity_at_633_nm": {"ε1": -1.7, "ε2": 46}, "interband_ε2": {"0.5 eV": 65, "0.75 eV": 16, "1 eV": 7.2, "1.25 eV": 6.4, "1.5 eV": 14, "2 eV": 45, "3 eV": 17, "5 eV": 2.8}, "plasmonic_quality_−ε1/ε2_at_633_nm": 0.04, "colour_CIELAB": {"L*": 87, "a*": -1, "b*": 0, "C*": 1}, "sunlight_absorbed_by_an_opaque_piece_percent": 28, "daylight_through_a_10_nm_film_percent": 11, "width_of_hyperbolic_range_eV": 0.0, "absorption_of_a_small_sphere_in_water_um2_per_um3": {"400 to 700 nm": 8.2, "700 to 1350 nm": 5.2}, "mean_interband_ε2_from_800_to_2500_nm": 15}, "ground_state": {"method": "r²SCAN", "program": "dft", "energy_above_hull_meV_per_atom": 50, "magnetic_order": "none"}, "notes_on_the_results": {"notes": ["The free electrons' plasma energy is 7.28 eV (7.5 nearly perpendicular to the ab plane, 7.2 along b and 7.1 at 5° from a). The mean ε₁ first rises through zero at 1.44 eV, but with an ε₂ of 13 that is too damped to count as a plasmon. The lowest zero that is sharp, or has little loss, is the plasmon at 15.95 eV.", "Up to 8 eV, the mean ε₂ of the transitions between bands has local peaks of 45 at 2.0 eV and 4.4 at 7.0 eV. It is already over 1 at 0.3 eV, the lowest energy that is looked at, so no onset is given. A clear window, in which it stays under 1 just above the plasmon, is looked for only where the plasmon lies under 5 eV.", "At 633 nm, depending on the polarisation, the reflectance runs from 65 to 68%, a contrast of 2 points by the unrounded values.", "Between 0.5 and 5 eV, a small sphere of it in water absorbs with its most prominent peak at 1.39 eV, where its cross-section for each volume is 13 μm² per μm³ and ε is −3.3 + 10i for the polarisation that absorbs most. By 5 eV that cross-section has risen further, to 180. The sphere's plasmon needs ε₁ near −3.5 and a small ε₂."]}, "run_times": {"this_property": ["r²SCAN single point with independent-particle optics (10 atoms, 288 k-points, 143 bands, k·p interpolation between the k-points): 80 s on 16 vCPUs (AMD EPYC)."]}}